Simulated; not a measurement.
{"formula": "SrF2", "space_group": "Fm-3m", "property": "the electronic and static permittivities, Born charges and optical vibrations at Γ", "method": {"name": "the dielectric response, starting from the crystal as relaxed in r²SCAN0", "program": "our DFT code", "run_in": "r²SCAN0", "as_run": ["Our DFT code calculated the response to a field and the vibrations at Γ by perturbation theory in r²SCAN0, for the relaxed crystal."], "by_quantity": ["birefringence: r²SCAN0, of the electrons alone, at long wavelengths; in size", "refractive index: r²SCAN0, of the electrons alone, at long wavelengths"], "in_general": "Perturbation theory gives the electronic permittivity and, except in most magnets, the Born charges. Where it can't take the ground state's functional, another stands in. Harmonic vibrations give the ions' part. Against measurements, r²SCAN's electronic permittivity was typically 5% off (HSE06's 2%), at worst 31% high or 66% low, and the top frequency 3%. Across 120 crystals, r²SCAN's static permittivity was typically 4% off below 20, and 21% above. Our DFT code gives the electrons' response and force constants. A repeat uses VASP. Our own scripts take slopes where runs give only forces or Berry phases, impose symmetry and sum rules, find the modes, and apply Gonze and Lee's formulas."}, "notes": ["Our DFT code calculated the response to a field and the vibrations at Γ by perturbation theory in r²SCAN0, for the relaxed crystal."], "values": {"electronic_permittivity": 2.06, "static_permittivity": 6.3, "refractive_index": 1.437, "birefringence": 0, "lowest_optical_vibration_at_Γ_in_cm⁻¹": 226, "highest_vibration_at_Γ_without_the_longitudinal_shift_in_cm⁻¹": 293, "highest_vibration_at_Γ_with_the_longitudinal_shift_in_cm⁻¹": 397}, "structure": {"cell": {"a": 5.767}, "sites": [["Sr", "4a", 0, 0, 0], ["F", "8c", 0.25, 0.25, 0.25]], "relaxed_in": "r²SCAN0", "starting_structure": "a measured one from the Crystallography Open Database"}, "notes_on_the_results": {"notes": ["Electronic permittivity ε∞, with the ions held: 2.06. Well below the gap and above the vibrations, the mean gives a refractive index of 1.437.", "Born charges in e, as means over directions: Sr +2.38, F −1.19.", "Static permittivity, with the ions free and the cell held: 6.34. The ions' part comes from the vibration at 226 cm⁻¹, whose kinetic energy is 70% F and 30% Sr.", "Optical vibrations at Γ, without the longitudinal shift, in cm⁻¹: 226* (×3), 293 (×3). Those marked * are infrared-active. The lowest one's kinetic energy is 70% F and 30% Sr, and the highest one's 100% F. With the field that a long polar wave brings, the highest frequency in any direction is 397 cm⁻¹, and that vibration's kinetic energy is 70% F and 30% Sr."]}, "run_times": {"this_calculation": ["Our DFT code, r²SCAN0 DFPT Γ-point phonons with their ground state (3 atoms, 6×6×6 k-mesh): 22 s on 16 vCPUs (Intel Xeon).", "Our DFT code, r²SCAN0 single point (3 atoms, 4×4×4 k-mesh): 2 s on 16 vCPUs (Intel Xeon).", "Our DFT code, r²SCAN0 DFPT permittivity and Born charges with their ground state (3 atoms, 4×4×4 k-mesh): 4 s on 16 vCPUs (Intel Xeon).", "Together these used 7.5 vCPU-minutes."]}}